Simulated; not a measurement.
{"material": "amorphous SiO₂/largely crystalline HfO₂ with an oxide layer of 75% Ge and 25% Dy", "family": "dipole layers between amorphous silica and largely crystalline hafnia", "design": {"dopant": "Dy", "codopant": "Ge", "share": 75}, "added_cations_1e14_per_cm2": {"Dy": 1.81, "Ge": 5.44}, "method": "Learned potentials made this structure. NEP89 quenched the two films, and PET-MAD relaxed them, and then, with every mass set to 25 u, melted the middle of the stack at 5000 K, held it at 3200 K for 4.5 ps, cooled it to 1400 K in 9 ps and then to 100 K, and relaxed it. r²SCAN in our DFT code at 500 eV (PAW, Γ point, dipole correction) then relaxed it for up to 12 steps, towards 0.12 eV/Å. Atoms tagged 0 stayed where the potentials put them, and those tagged 2 moved as one body. The undoped stacks' and crystalline oxides' values were calculated beforehand in our DFT code, with the same PAW files. A threshold shift is the vacuum step of a blank, which is the same stack with a layer of HfO₂, less this stack's. The learned potential is poor for open 4f shells, so it melted Y in place of Dy, and only the DFT relaxation tells the two apart. There Dy is trivalent, with its 4f electrons held in the core, so their levels are left out of the gap.", "check_against_measurements": "This method missed its check: for six elements, differences between mean shifts were 0.32 V off, where 0.25 was allowed and predicting no change gives 0.44. That supports a large change's direction, and not its size. The other quantities are unchecked. Measured with Dy alone, in other stacks: about −0.25 V from a 1 nm cap, of which an unknown share reached the interface (Van Elshocht et al., Journal of Vacuum Science and Technology B 27, 209, 2009). No measured shift was compared for Ge.", "limits": "There is no silicon channel, gate metal or fixed charge, and the layer was put at the interface by hand. The potentials have no explicit long-range electrostatics. PET-MAD's energies favour large dipoles more than r²SCAN's do, so it probably exaggerates differences between layers. The slab's free faces can set its gap. The melt's height is fixed by an assumed volume for each oxide, which the added thickness mostly repeats.", "note": "This is one small glass. Its step scatters from glass to glass by 0.6 to 1.2 V, depending on the layer, so only the mean of many is a prediction. A state's shares are as our DFT code divides it among the atoms, and another division would give other shares.", "caution": "Some of these results are doubtful; see the notes after them.", "zero_of_the_shifts": "The blank only adds HfO₂ to HfO₂, which should shift nothing, yet its vacuum step lies 0.26 ± 0.05 V from that of the stack with no layer, for an unknown cause. So the zero of these shifts is unsure by about that much, and those from the blank were mostly more negative than the measured ones. This layer's mean shift is negative from the blank and positive from the stack with no layer, so the calculation doesn't show which way it moves a threshold.", "threshold_shift_of_all_cells_V": {"mean": -0.14, "standard_error": 0.072, "cells": 127, "mean_from_the_stack_with_no_layer": 0.128}, "r2SCAN": {"vacuum_step_hafnia_less_silica_eV": -0.938, "slab_gap_eV": 3.748, "highest_filled_state_shares": {"Si": 0.0, "O": 0.95, "Hf": 0.05, "Dy": 0.0, "Ge": 0.0}, "lowest_empty_state_shares": {"Si": 0.05, "O": 0.6, "Hf": 0.07, "Dy": 0.01, "Ge": 0.27}, "threshold_shift_V": -1.084, "largest_force_left_eV_per_angstrom": 0.071, "dopants": {"Dy": {"effective_coordination_number": 5.18, "oxygen_bond_angstrom": 2.236, "share_of_its_oxygens_on_Si": 0.6, "share_of_its_oxygens_on_Hf": 0.3}, "Ge": {"effective_coordination_number": 3.97, "oxygen_bond_angstrom": 1.749, "share_of_its_oxygens_on_Si": 0.37, "share_of_its_oxygens_on_Hf": 0.32}}, "Si_O_Si_bridges": 41, "oxygens_on_one_Si": 14, "O_O_bonds": 0}, "structure_from_the_learned_potentials": {"cell_angstrom": [10.5, 10.5, 29.0], "elements": "Si O Si O Si O Si Si O O O Si O Si O O O Si O O O O Si O Si O O O O Si O O O O O O Si Si Si Si Si O O O O O Si O O O O O O O O O Si O O O Si Si O O O Si O Si O O Si Si O O Hf Hf O O Hf O Hf O O O O Hf Hf O Hf O Hf O O Hf O O O O O Hf O Hf O O O O Hf O O O O Hf O O Hf O O Hf Hf O O Hf O Hf Hf O Hf O O O Hf O O O Hf O O O O O O Hf Hf O O O Dy O O O O O O O Ge Ge O O O O O Ge Ge O Ge Dy Ge", "tags": "01010000111111011111110110011001001011101000011110000010000101001101001012122112212112211222111221112121111122121111221112221212122122122212122211111111111111111111111", "positions_angstrom": [[3.743, 9.258, 7.386], [4.987, 4.181, 10.865], [0.996, 9.025, 6.545], [4.408, 1.457, 11.054], [5.669, 6.847, 7.552], [3.729, 0.395, 7.6], [1.188, 6.043, 6.226], [9.689, 3.949, 5.994], [9.77, 8.639, 11.752], [5.866, 6.417, 12.419], [9.07, 3.824, 12.777], [8.742, 1.419, 9.444], [1.443, 7.308, 10.184], [1.309, 3.896, 11.081], [6.398, 7.084, 8.978], [4.162, 4.665, 13.269], [4.12, 3.145, 18.118], [4.705, 5.386, 11.927], [0.28, 4.478, 9.968], [9.244, 0.394, 10.633], [6.216, 3.277, 14.823], [0.881, 2.741, 12.058], [3.985, 4.706, 6.347], [7.959, 1.078, 14.509], [4.485, 0.332, 12.252], [5.349, 4.508, 5.421], [6.988, 3.467, 7.255], [8.704, 2.804, 10.24], [5.113, 9.33, 11.963], [10.188, 5.199, 8.66], [9.614, 4.097, 7.621], [1.881, 8.024, 12.676], [8.946, 6.193, 8.944], [3.477, 3.138, 6.585], [3.623, 6.444, 11.331], [4.702, 2.614, 8.667], [9.047, 7.197, 16.424], [8.574, 7.76, 12.403], [4.202, 2.879, 10.225], [4.295, 1.884, 7.282], [8.086, 3.64, 11.506], [2.595, 9.152, 6.237], [4.532, 5.652, 7.597], [8.241, 4.316, 5.289], [0.747, 9.041, 8.156], [2.66, 3.425, 10.28], [2.083, 6.816, 11.579], [7.806, 7.457, 11.015], [7.403, 8.544, 13.29], [8.18, 1.117, 6.25], [0.695, 7.567, 5.878], [9.844, 1.242, 8.26], [0.072, 10.287, 6.057], [0.232, 5.026, 5.408], [1.282, 9.864, 10.443], [2.716, 5.594, 5.822], [6.854, 4.629, 6.103], [5.634, 1.477, 6.47], [7.288, 1.22, 8.661], [6.936, 2.619, 12.13], [9.772, 1.103, 6.608], [10.409, 10.008, 11.3], [5.046, 8.304, 7.05], [3.22, 8.6, 8.78], [7.5, 4.956, 10.719], [7.621, 6.365, 9.879], [6.85, 6.189, 6.613], [1.709, 8.693, 9.387], [0.929, 5.877, 7.836], [10.278, 2.436, 5.81], [1.835, 9.556, 13.286], [7.044, 1.832, 7.165], [3.825, 7.51, 17.3], [2.956, 3.249, 21.698], [5.369, 1.517, 18.387], [1.707, 6.74, 23.285], [5.81, 4.995, 23.709], [1.172, 6.79, 18.149], [2.667, 10.364, 19.536], [0.561, 4.991, 23.711], [1.708, 3.243, 23.285], [4.13, 1.495, 20.068], [8.206, 3.242, 21.699], [6.781, 1.416, 19.763], [1.637, 1.53, 19.506], [9.619, 8.491, 22.181], [6.958, 3.243, 23.285], [5.278, 0.936, 13.531], [2.628, 3.22, 19.525], [0.563, 8.491, 23.705], [4.37, 8.495, 22.18], [5.485, 10.244, 21.895], [6.821, 4.888, 19.798], [7.734, 6.736, 19.669], [1.853, 9.421, 14.887], [0.563, 1.493, 23.708], [8.204, 6.746, 21.698], [3.446, 3.06, 15.303], [4.084, 5.191, 19.779], [5.353, 8.608, 18.253], [3.004, 4.996, 23.657], [5.461, 4.804, 18.277], [0.233, 6.739, 21.895], [1.505, 4.936, 19.83], [4.156, 8.315, 19.892], [1.596, 8.581, 19.935], [8.075, 10.352, 19.636], [9.262, 1.485, 20.111], [0.235, 3.243, 21.895], [2.954, 10.242, 21.697], [10.104, 8.449, 16.341], [9.62, 4.991, 22.182], [1.644, 3.87, 17.598], [0.638, 3.398, 14.968], [8.359, 10.026, 16.197], [6.686, 10.383, 17.474], [8.255, 1.496, 23.656], [1.706, 10.241, 23.282], [0.105, 8.48, 18.508], [2.109, 1.322, 16.426], [6.228, 6.706, 18.176], [9.62, 1.494, 22.181], [5.812, 1.493, 23.71], [6.956, 6.744, 23.284], [8.114, 3.169, 19.516], [3.005, 8.493, 23.655], [2.626, 6.771, 19.59], [3.004, 1.495, 23.65], [6.83, 8.653, 19.663], [8.252, 4.994, 23.653], [4.37, 4.994, 22.182], [9.319, 5.113, 20.03], [8.255, 8.494, 23.657], [8.204, 10.245, 21.7], [0.008, 5.022, 18.324], [5.484, 3.244, 21.896], [2.955, 6.744, 21.698], [5.813, 8.496, 23.708], [9.376, 3.447, 18.055], [0.231, 10.242, 21.895], [9.67, 5.776, 16.018], [4.372, 1.493, 22.179], [6.958, 10.244, 23.286], [5.484, 6.745, 21.894], [1.439, 5.362, 12.029], [9.219, 10.083, 18.005], [10.083, 2.022, 13.651], [9.305, 6.694, 13.312], [9.329, 8.502, 20.099], [4.709, 7.914, 14.532], [10.119, 0.493, 15.562], [9.044, 6.874, 18.091], [1.492, 9.76, 17.76], [0.489, 10.476, 12.802], [1.154, 10.404, 16.169], [1.907, 3.004, 16.104], [2.996, 0.01, 12.762], [7.717, 8.074, 16.07], [2.304, 6.203, 15.056], [4.858, 5.383, 16.054], [6.618, 3.166, 17.947], [3.765, 6.86, 15.66], [6.661, 1.963, 13.74], [4.182, 10.328, 18.137], [4.693, 4.109, 14.823], [0.34, 5.499, 14.164], [5.717, 8.067, 13.066]]}, "structure_after_r2SCAN": {"cell_angstrom": [10.5, 10.5, 29.0], "elements": "Si O Si O Si O Si Si O O O Si O Si O O O Si O O O O Si O Si O O O O Si O O O O O O Si Si Si Si Si O O O O O Si O O O O O O O O O Si O O O Si Si O O O Si O Si O O Si Si O O Hf Hf O O Hf O Hf O O O O Hf Hf O Hf O Hf O O Hf O O O O O Hf O Hf O O O O Hf O O O O Hf O O Hf O O Hf Hf O O Hf O Hf Hf O Hf O O O Hf O O O Hf O O O O O O Hf Hf O O O Dy O O O O O O O Ge Ge O O O O O Ge Ge O Ge Dy Ge", "tags": "01010000111111011111110110011001001011101000011110000010000101001101001012122112212112211222111221112121111122121111221112221212122122122212122211111111111111111111111", "positions_angstrom": [[3.743, 9.258, 7.386], [5.026, 4.381, 10.69], [0.996, 9.025, 6.545], [4.423, 1.671, 11.061], [5.669, 6.847, 7.552], [3.729, 0.395, 7.6], [1.188, 6.043, 6.226], [9.689, 3.949, 5.994], [9.808, 8.785, 11.685], [5.879, 6.662, 12.256], [9.095, 3.941, 12.663], [8.735, 1.504, 9.425], [1.37, 7.385, 10.168], [1.36, 3.995, 11.05], [6.398, 7.084, 8.978], [4.211, 4.878, 13.071], [4.051, 3.52, 17.828], [4.757, 5.6, 11.743], [0.274, 4.52, 9.977], [9.283, 0.588, 10.676], [6.197, 3.508, 14.694], [0.959, 2.811, 11.994], [3.985, 4.706, 6.347], [7.939, 1.287, 14.372], [4.504, 0.511, 12.198], [5.349, 4.508, 5.421], [6.988, 3.467, 7.255], [8.642, 2.943, 10.117], [5.164, 9.556, 11.816], [10.188, 5.199, 8.66], [9.614, 4.097, 7.621], [1.914, 8.137, 12.605], [8.946, 6.193, 8.944], [3.477, 3.138, 6.585], [3.632, 6.62, 11.164], [4.702, 2.614, 8.667], [8.978, 7.49, 16.182], [8.569, 7.943, 12.29], [4.228, 3.038, 10.177], [4.295, 1.884, 7.282], [8.084, 3.755, 11.427], [2.595, 9.152, 6.237], [4.532, 5.652, 7.597], [8.241, 4.316, 5.289], [0.747, 9.041, 8.156], [2.693, 3.583, 10.21], [2.104, 6.919, 11.52], [7.859, 7.646, 10.878], [7.413, 8.785, 13.132], [8.18, 1.117, 6.25], [0.695, 7.567, 5.878], [9.844, 1.242, 8.26], [0.072, 10.287, 6.057], [0.232, 5.026, 5.408], [1.314, 9.977, 10.381], [2.716, 5.594, 5.822], [6.854, 4.629, 6.103], [5.634, 1.477, 6.47], [7.288, 1.22, 8.661], [6.922, 2.75, 12.03], [9.772, 1.103, 6.608], [10.456, 10.152, 11.257], [5.046, 8.304, 7.05], [3.22, 8.6, 8.78], [7.488, 5.106, 10.755], [7.643, 6.455, 9.862], [6.85, 6.189, 6.613], [1.712, 8.749, 9.383], [0.929, 5.877, 7.836], [10.278, 2.436, 5.81], [1.879, 9.674, 13.203], [7.044, 1.832, 7.165], [3.734, 7.778, 17.118], [2.868, 3.64, 21.412], [5.292, 1.885, 18.087], [1.619, 7.131, 22.998], [5.722, 5.386, 23.422], [1.093, 7.144, 17.872], [2.606, 10.72, 19.272], [0.472, 5.382, 23.425], [1.62, 3.634, 22.998], [4.061, 1.877, 19.772], [8.117, 3.633, 21.413], [6.697, 1.777, 19.456], [1.579, 1.89, 19.218], [9.531, 8.882, 21.894], [6.869, 3.634, 22.999], [5.266, 1.088, 13.508], [2.565, 3.585, 19.254], [0.475, 8.882, 23.419], [4.282, 8.886, 21.894], [5.396, 10.635, 21.609], [6.751, 5.263, 19.546], [7.651, 7.116, 19.404], [1.914, 9.575, 14.802], [0.474, 1.884, 23.421], [8.116, 7.137, 21.412], [3.392, 3.379, 15.046], [4.014, 5.552, 19.533], [5.292, 8.977, 17.996], [2.915, 5.387, 23.371], [5.392, 5.182, 18.046], [0.145, 7.13, 21.609], [1.443, 5.303, 19.547], [4.069, 8.72, 19.622], [1.506, 8.922, 19.69], [8.004, 10.731, 19.352], [9.176, 1.862, 19.816], [0.147, 3.634, 21.608], [2.866, 10.633, 21.411], [10.026, 8.742, 16.07], [9.532, 5.382, 21.895], [1.576, 4.176, 17.343], [0.586, 3.616, 14.79], [8.318, 10.288, 15.942], [6.628, 10.699, 17.186], [8.166, 1.887, 23.37], [1.618, 10.632, 22.996], [0.026, 8.818, 18.268], [2.161, 1.577, 16.126], [6.165, 7.078, 17.919], [9.532, 1.884, 21.895], [5.724, 1.884, 23.424], [6.868, 7.135, 22.997], [8.035, 3.543, 19.226], [2.916, 8.884, 23.369], [2.551, 7.143, 19.3], [2.916, 1.886, 23.364], [6.737, 9.035, 19.404], [8.163, 5.385, 23.367], [4.282, 5.385, 21.895], [9.246, 5.489, 19.746], [8.167, 8.885, 23.371], [8.116, 10.636, 21.413], [-0.066, 5.371, 18.053], [5.396, 3.634, 21.61], [2.867, 7.134, 21.412], [5.725, 8.887, 23.421], [9.294, 3.811, 17.765], [0.143, 10.633, 21.609], [9.64, 6.056, 15.861], [4.284, 1.884, 21.893], [6.87, 10.634, 23.0], [5.395, 7.136, 21.607], [1.495, 5.458, 11.979], [9.167, 10.411, 17.745], [10.084, 2.163, 13.534], [9.23, 6.844, 13.204], [9.229, 8.871, 19.828], [4.674, 8.178, 14.359], [10.134, 0.741, 15.353], [8.97, 7.234, 17.846], [1.432, 10.089, 17.552], [0.54, 10.597, 12.745], [1.168, 10.68, 15.951], [1.891, 3.265, 15.898], [3.022, 0.125, 12.656], [7.64, 8.339, 15.815], [2.273, 6.413, 14.874], [4.851, 5.696, 15.834], [6.545, 3.553, 17.682], [3.701, 7.133, 15.476], [6.621, 2.164, 13.651], [4.118, 10.686, 17.859], [4.696, 4.383, 14.652], [0.305, 5.687, 14.042], [5.729, 8.292, 12.927]]}, "notes_on_the_results": {"known_limit": "Where our DFT code holds a lanthanide's 4f shell in the core, it uses pslibrary's PAW files with an added f projector. That projector was set by agreement with VASP, so a repeat in VASP isn't wholly independent. "}, "run_times": ["melt and quench of 2 cells with the learned potential PET-MAD, 64 runs (167 atoms): 2,056 to 4,812 s each on 4 vCPUs (AMD EPYC, Intel Xeon).", "r²SCAN relaxation in our DFT code, 127 runs (167 atoms): 103 to 2,742 s each on 16 vCPUs (AMD EPYC, Intel Xeon).", "HSE06 single point in our DFT code, 4 runs (167 atoms): 572 to 2,752 s each on 16 vCPUs (AMD EPYC, Intel Xeon)."]}